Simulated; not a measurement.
{"formula": "Ta4NbRu3", "space_group": "P4/mmm", "property": "plasma frequency and Fermi velocity", "method": {"name": "r²SCAN", "program": "The DFT code and BoltzTraP2 26.3.1", "known_error": "In our tests on 28 metals, its plasma frequencies missed the measured ones by 13% in the median and were mostly too high, most of all in the magnets Fe and FeSn, at 1.7 and 2.6 times the measured."}, "notes": ["BoltzTraP2 interpolated the bands from 390 irreducible k-points. The sums over the Fermi surface are at 300 K, without spin–orbit coupling. The plasma frequency is Drude's, unscreened. All electrons are taken to have one mean free path λ, which isn't calculated. Correlations that make electrons heavier are left out."], "structure": {"cell": {"a": 4.506, "c": 6.354}, "sites": [["Ta", "4i", 0, 0.5, 0.2491], ["Nb", "1a", 0, 0, 0], ["Ru", "1b", 0, 0, 0.5], ["Ru", "1c", 0.5, 0.5, 0], ["Ru", "1d", 0.5, 0.5, 0.5]], "relaxed_in": "r²SCAN", "starting_structure": "a calculated one from the Alexandria database"}, "values": {"plasma_frequency_eV": 4.03, "rms_fermi_velocity_1e5_m_per_s": 4.34, "resistivity_times_mean_free_path_1e-16_ohm_m2": 14.5, "lowest_plasma_frequency_eV": 3.99, "highest_plasma_frequency_eV": 4.05, "resistivity_times_mean_free_path_along_best_axis_1e-16_ohm_m2": 14.5, "resistivity_times_mean_free_path_along_worst_axis_1e-16_ohm_m2": 14.7}, "ground_state": {"method": "r²SCAN", "program": "dft", "energy_above_hull_meV_per_atom": 8, "magnetic_order": "none"}, "notes_on_the_results": {"notes": ["The plasma frequency is 4.05 eV in the ab plane and 3.99 along c, with a root mean square of 4.03. On their own k-mesh, these sums have 0.53 states per eV and atom at the Fermi level.", "The resistivity times λ is 14.5 × 10⁻¹⁶ Ω m² in the ab plane and 14.7 along c, with a harmonic mean of 14.5."]}, "run_times": {"this_property": ["r²SCAN single point with band energies, 2 runs (8 atoms, 360 k-points): 13 s (bands at 72 k-points) and 22 s (bands at 168 k-points) on 4 vCPUs (AMD EPYC).", "r²SCAN single point with band energies, 3 runs (8 atoms, 360 k-points): from 6 s to 11 s (both of those: bands at 320 k-points) on 16 vCPUs (AMD EPYC), summing to 26 s.", "BoltzTraP2, band interpolation and Boltzmann transport, 3 runs (8 atoms, 9 bands): from 5 s (72 irreducible k-points) to 9 s (390 irreducible k-points) on 4 vCPUs (AMD EPYC), summing to 20 s.", "Together these used 11 vCPU-minutes."]}}